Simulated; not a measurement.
{"formula": "CdBeSe2", "space_group": "Pna2_1", "property": "point defect", "of": {"defect": "F on Se's site", "site": ["Se", "4a", 0.109, 0.1518, 0.5961]}, "method": {"name": "r²SCAN supercell at one k-point, searched from several starting structures in PBEsol, corrected for its size, and set against HSE06's band edges", "program": "VASP 6.6.1, with our DFT code for the band edges and the permittivity, and pydefect 0.10.1 for the correction"}, "notes": ["F₂ is taken as no richer than at 1000 K and 1 bar, and all else is at 0 K.", "The remaining notes are on the crystal's structure and ground state.", "The gap in r²SCAN is typically 20 to 30% too narrow, by our tests."], "caution": "Some of these results are doubtful; see the notes after them.", "structure": {"cell": {"a": 6.785, "b": 8.032, "c": 6.525}, "sites": [["Cd", "4a", 0.0887, 0.1227, 0], ["Be", "4a", 0.0719, 0.6258, 0.0014], ["Se", "4a", 0.0534, 0.5982, 0.6575], ["Se", "4a", 0.109, 0.1518, 0.5961]], "relaxed_in": "r²SCAN", "starting_structure": "a calculated one from the Alexandria database"}, "values": {"host_band_gap_eV": 2.81, "stable_charges": [1, -1], "transition_levels": [{"charges": "+1/-1", "above_valence_band_eV": 1.77, "below_conduction_band_eV": 1.04}], "formation_energy_with_fermi_level_at_valence_band_top_eV": {"+1": 0.37, "0": 2.37, "-1": 3.92, "-2": 7.42}, "formation_energy_with_fermi_level_in_mid_gap_eV": 1.78, "growth_for_these_energies": {"favours_the_defect": "most", "chemical_potentials_from_elements_at_0_K_eV": {"F": -5.08, "Se": -1.53}, "in_equilibrium_with": ["the phases into which the crystal would decompose, in its place", "elemental Cd", "solid BeSe from the Materials Project", "solid CdSe from the Materials Project", "solid BeF₂ from the Materials Project"]}, "capture_of_a_carrier": {"charge_before": -1, "captures": "hole", "zero_phonon_line_eV": 1.55, "relaxation_energy_eV": 0.5, "mean_phonon_energy_meV": 26, "huang_rhys_factor": 19.2, "classical_barrier_to_nonradiative_capture_eV": 0.56, "emission_peak_if_radiative_eV": 1.05, "emission_width_at_300_K_eV": 0.39}}, "ground_state": {"method": "r²SCAN", "program": "our DFT code", "energy_above_hull_meV_per_atom": 26, "magnetic_order": "none"}, "notes_on_the_results": {"notes": ["Charges from +1 to −3 were calculated, in a supercell of 64 atoms whose images lie 12.4 Å apart. There, at one mean-value k-point, away from Γ, VASP relaxed 20 defect structures with PBEsol, and then, with r²SCAN, the best at each charge that the defect held. A relaxation stops, often at its first step in the second functional, once it is predicted to gain under 4 meV more in the first or 8 meV in the second, and that gain is counted. One that runs out of steps may have up to 50 meV left. The size correction (after Kumagai and Oba) uses a static permittivity of 9.0 to 9.7 by axis. Of two sites it is on the one that is lowest at a charge of +1, by 0.04 eV in PBEsol. Its other charges were started only there, and on another site its levels may differ.", "Aligned by the mean electrostatic potential, HSE06's valence-band top lies 0.30 eV below r²SCAN's, and its conduction-band bottom 0.13 eV above r²SCAN's, whose gap is 2.39 eV with the supercell's settings. Unless it is said below, a deep level stays put while those edges move, so its depth changes by that edge's shift.", "The level (+1/−1) takes more than one electron at once (negative U), and there the charge 0 lies 0.22 eV higher.", "At a charge of +1, it has 2 Be at 1.64 Å, where Se had 2 Be at 2.26 Å and 2 Cd at 2.65 Å (of which 2 Cd are now 3.79 to 3.86 Å away), and lies 0.8 Å off the site. At a charge of −1, it has 2 Be at 1.62 Å, where Se had 2 Be at 2.26 Å and 2 Cd at 2.65 Å (of which 2 Cd are now 3.10 to 3.16 Å away), and lies 1.2 Å off the site.", "These energies put the crystal 26 meV per atom above its competing phases of other formulas, which is within the functional's error, so it is taken as level with them, which narrows the chemical potentials' range or fixes them.", "At a charge of −1 the defect can capture a hole from the valence-band top, which frees 1.55 eV. The atoms then move, by 5.8 amu^½ Å in mass-weighted distance, and give 0.50 eV to phonons, so the emission peaks at 1.05 eV. Of that relaxation, 0.09 eV is the correction for the cell's size, mostly for the ions' polarisation beyond it. The motion and its forces are only those within the cell. By the forces that set off that motion, the phonons' mean energy is 26 meV, and so the Huang–Rhys factor is 19. That makes the band 0.27 eV wide at half its height in the cold, and 0.39 eV at 300 K. The two states' parabolas cross 0.56 eV up, which is the classical barrier to capture without light. Any error in HSE06's gap passes into these energies. This capture is at the level (0/−1), 1.55 eV above the valence-band top and 1.26 eV below the conduction-band bottom. That isn't among the levels above, since the state at a charge of 0 misses being stable by 0.22 eV where it comes nearest. In that state, with one unpaired electron and 56% of the atoms' spin on two Cd and one Se, it has 2 Be at 1.64 Å, where Se had 2 Be at 2.26 Å and 2 Cd at 2.65 Å (of which 2 Cd are now 3.18 to 3.24 Å away), and lies 0.9 Å off the site. Stiff modes rule the phonons' mean energy, so the Huang–Rhys factor is a lower bound. In our tests in GaN, this method's emission peaks were 0.15 to 0.9 eV too low.", "With the Fermi level at the valence-band top, the formation energy is 10.76 eV at a charge of −3. By these runs that charge is never stable, and in a larger cell the defect may not keep it.", "Only the nearest neighbours are listed, so longer bonds may be left out. HSE06 often makes so wide a gap too narrow, by a few tenths of an eV or, in the widest, by over 2 eV, so levels may lie further from one edge or both than is given, and one just inside the true gap may be missed. The edges' error also passes into the formation energies of charged states, and of those with a shallow or localised carrier."], "on_the_method": {"known_error": "Twenty donors' levels were 0.15 eV from measured ones on average, but the seven deeper than 0.1 eV were 0.4 off and the worst 1.4; formation energies were 0.5 eV off for Schottky and Frenkel pairs, nearly all in halides, and a like calculation of neutral oxygen vacancies was 0.8 eV off."}}, "run_times": {"this_property": ["Our DFT code, r²SCAN single point (16 atoms, 36 k-points): 16 s on 4 vCPUs (AMD EPYC).", "Our DFT code, HSE06 single point (16 atoms, 36 k-points): 1.8 min on 16 vCPUs (AMD EPYC).", "Our DFT code, r²SCAN single point with band energies (16 atoms, 54 k-points, bands at 4 k-points): 22 s on 4 vCPUs (AMD EPYC).", "Our DFT code, r²SCAN DFPT Γ-point phonons, permittivity and Born charges with their ground state (16 atoms, 48 k-points, further k-points of its own for the field's response): 2.9 min on 16 vCPUs (AMD EPYC).", "pydefect, finite-size charge corrections, 22 runs: 2 to 3 s each on 4 vCPUs (AMD EPYC), summing to 45 s.", "Its runs, timed or not, include those on the perfect crystal, and any on an element, but not those behind its hull of competing phases."]}}